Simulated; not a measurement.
{"material": "amorphous Si₀.₈Al₀.₂O₁.₉ on monolayer WS₂", "family": "amorphous insulators on monolayer channels", "design": {"channel": "WS2", "host": "Si", "guest": "Al", "share": 0.2, "nitrogen": 0}, "what": "one periodic stack of amorphous Si₀.₈Al₀.₂O₁.₉ and monolayer WS₂, with two interfaces", "formula": "Al8W12H8O80S24Si32", "method": "A stack is periodic, with one perfect trigonal prismatic sheet of 12 formula units between the two faces of a film of the insulator. The film was melted and quenched alone by the learned potential PET-MAD, with every mass set to 25 u, and four hydrogens on each face, which extra anions balance (two H₂O in an oxide). Restraints kept it within 21 Å, the anions apart, and each hydrogen on an anion near its face. That potential, with D3's dispersion, laid the sheet on the film and set the stack's height. Then r²SCAN+rVV10 relaxed its atoms for up to about eight steps at Γ, and r²SCAN at one other k-point lined up the sheet and the film's middle by the potentials at their atoms. The insulator's edges are medians over 6 cells of the glass alone, which PET-MAD quenched and r²SCAN relaxed. They are from PBE0 with 1/ε∞ of exact exchange, in one snapshot of PET-MAD's zero-point and 300 K vibrations. The sheet is cut from the 2H crystal, as r²SCAN+rVV10 relaxes that. Its edges are the free sheet's in HSE06, each moved as spin–orbit coupling moves r²SCAN's. The code is our DFT code, but for the crystal, the spin–orbit shifts and the glass's ε∞, which are VASP's.", "check_against_measurements": {"summary": "This method failed its check, against 20 barriers for holes by photoemission on MoS₂ and WS₂ of one or more layers. A change of insulator was 1.31 eV off (root mean square), where 0.5 was allowed and predicting no change gives 1.28. The values were 1.0 eV off, and the worst, one each of TiO₂ and ZnO, 2.5 eV. Three changes of channel on silica were 0.95 eV off, against 0.57. Six conduction edges by internal photoemission were from 0.4 eV too low to 1.4 eV too high. These figures are from before hydrogen was tethered to the anions in the melt. The channel's gap, which the barrier for electrons subtracts, is unchecked, as are the density, the permittivity and the bonds.", "properties": {}}, "caveats": ["The barriers rest on the dipoles of the film's faces, which the potential and the assumed amount of hydrogen set, and the standard errors leave that out. The potential feels no long-range field, and nothing keeps a film unpolarised. So a stack's barriers are for the film's middle, between faces whose own can differ by 2 eV. An insulator that is grown on a sheet may meet it quite differently, and its screening of the sheet's gap isn't included.", "A stack has a gap if r²SCAN gives it over 0.3 eV at its one k-point. The others are averaged in, and the mean is unsound if they are the majority.", "By our own rule, a cell is partly crystallised if its cations' strongest Bragg peak is over half a perfect crystal's. Glassy ones have 0.15 to 0.4 of it, and some lie between.", "The hybrid's gaps of these glasses can miss those of real films by about 2 eV either way. Silica's is 9.9 eV against a measured 8.9 (Afanas'ev and Stesmans, 2000).", "The quick quench leaves defects in some films, such as molecules of water, or silicon with under four anions."], "against_photoemission": "This very pair wasn't compared. In the check's SiO₂ on monolayer WS₂, the barrier for holes is 0.97 eV above one group's measured value. In the check's SiO₂ on multilayer WS₂, the insulator's conduction edge over the channel's valence edge is 0.59 eV above one group's measured value, and the barrier for holes is 0.85 eV above one group's measured value. This design may miss by another amount.", "this_stack": {"electron_barrier_ev": 2.327, "hole_barrier_ev": 4.559, "r2scan_gap_at_one_k_point_ev": 2.48}, "mean_of_all_stacks": {"electron_barrier_ev": 2.526, "hole_barrier_ev": 4.361, "percent_with_a_gap": 93.75}, "partly_crystallised": false, "strongest_bragg_peak_of_the_cations": 0.197, "closest_pair_across_without_hydrogen": {"atoms": "S–O", "angstrom": 2.9}, "hydrogens_on_no_anion": 0, "oxygens_with_two_or_more_hydrogens": 1, "silicons_with_under_four_anions": 0, "quench_ps": 14.1, "structure_from_learned_potential": {"lattice_angstrom": [[10.97, 0.0, 0.0], [-5.485, 9.5, 0.0], [0.0, 0.0, 25.587]], "sites_fractional": [["W", 0.156, 0.6719, 0.0667], ["S", 0.8238, 0.3389, 0.0058], ["S", 0.8227, 0.3389, 0.128], ["W", 0.324, 0.0055, 0.0661], ["S", 0.9898, 0.6719, 0.0055], ["S", 0.9898, 0.6717, 0.1277], ["W", 0.1559, 0.1723, 0.0675], ["S", 0.8229, 0.838, 0.0059], ["S", 0.8234, 0.8384, 0.1279], ["W", 0.3234, 0.5057, 0.0679], ["S", 0.9903, 0.1722, 0.0062], ["S", 0.9892, 0.172, 0.1283], ["W", 0.4903, 0.8385, 0.0663], ["S", 0.1575, 0.5045, 0.0067], ["S", 0.1561, 0.5064, 0.1283], ["W", 0.4898, 0.3385, 0.0671], ["S", 0.1564, 0.006, 0.006], ["S", 0.1571, 0.0053, 0.1271], ["W", 0.6563, 0.6716, 0.0671], ["S", 0.3217, 0.339, 0.0076], ["S", 0.3235, 0.3388, 0.1287], ["W", 0.8229, 0.0051, 0.067], ["S", 0.4893, 0.6704, 0.0061], ["S", 0.4903, 0.6733, 0.1281], ["W", 0.6565, 0.1719, 0.0667], ["S", 0.3228, 0.8379, 0.0052], ["S", 0.3242, 0.8393, 0.1266], ["W", 0.823, 0.5052, 0.0667], ["S", 0.4901, 0.173, 0.0055], ["S", 0.4893, 0.1713, 0.1276], ["W", 0.9894, 0.8375, 0.0667], ["S", 0.6555, 0.5049, 0.0059], ["S", 0.6565, 0.5054, 0.128], ["W", 0.9892, 0.3383, 0.0673], ["S", 0.6569, 0.0054, 0.0055], ["S", 0.6556, 0.0048, 0.1278], ["O", 0.5194, 0.2116, 0.6467], ["O", 0.0702, 0.3299, 0.6192], ["O", 0.6337, 0.2557, 0.4281], ["Si", 0.2337, 0.6223, 0.429], ["O", 0.4382, 0.5683, 0.8761], ["Si", 0.4547, 0.6826, 0.8305], ["O", 0.62, 0.7972, 0.8252], ["Al", 0.0231, 0.102, 0.3944], ["Si", 0.3, 0.8633, 0.2597], ["O", 0.8911, 0.5457, 0.8287], ["O", 0.9526, 0.1215, 0.4503], ["Si", 0.3849, 0.567, 0.5121], ["O", 0.3421, 0.1696, 0.3232], ["O", 0.2727, 0.7054, 0.7296], ["O", 0.011, 0.3375, 0.3143], ["Si", 0.353, 0.992, 0.536], ["Si", 0.5743, 0.1194, 0.752], ["Al", 0.3671, 0.2049, 0.6214], ["Si", 0.4304, 0.6939, 0.2814], ["Al", 0.2354, 0.7379, 0.7971], ["O", 0.2564, 0.4421, 0.5446], ["O", 0.436, 0.7121, 0.5417], ["Si", 0.3418, 0.8501, 0.6939], ["Si", 0.462, 0.1258, 0.3154], ["O", 0.3069, 0.0805, 0.5721], ["Si", 0.5604, 0.4405, 0.5421], ["O", 0.1435, 0.0443, 0.3977], ["O", 0.3251, 0.788, 0.4163], ["Al", 0.4901, 0.7639, 0.6052], ["O", 0.035, 0.9423, 0.7245], ["O", 0.6929, 0.1767, 0.7062], ["O", 0.5152, 0.2278, 0.7584], ["O", 0.9919, 0.3148, 0.5206], ["O", 0.4621, 0.028, 0.364], ["O", 0.849, 0.4442, 0.3716], ["O", 0.7043, 0.5986, 0.6625], ["O", 0.2505, 0.8213, 0.3206], ["O", 0.9745, 0.6926, 0.5167], ["O", 0.471, 0.7931, 0.3343], ["O", 0.6724, 0.922, 0.5896], ["O", 0.9334, 0.6763, 0.6148], ["O", 0.7827, 0.8995, 0.7396], ["Si", 0.8452, 0.5859, 0.6654], ["O", 0.8624, 0.0217, 0.8291], ["Si", 0.124, 0.2708, 0.6674], ["O", 0.9493, 0.6683, 0.714], ["O", 0.3342, 0.5669, 0.4519], ["O", 0.1864, 0.3943, 0.7096], ["O", 0.7721, 0.1785, 0.363], ["Si", 0.8275, 0.9223, 0.585], ["O", 0.4321, 0.3756, 0.8086], ["O", 0.7252, 0.5201, 0.5524], ["O", 0.4168, 0.8379, 0.6436], ["O", 0.4691, 0.4126, 0.7041], ["O", 0.5239, 0.2982, 0.5131], ["O", 0.1223, 0.5448, 0.7973], ["O", 0.1454, 0.8259, 0.7849], ["O", 0.7313, 0.192, 0.6047], ["Al", 0.9963, 0.493, 0.3348], ["O", 0.3624, 0.7631, 0.2414], ["Si", 0.7721, 0.5884, 0.819], ["Si", 0.5367, 0.5174, 0.6545], ["O", 0.8729, 0.9116, 0.6431], ["O", 0.3658, 0.7628, 0.8411], ["Si", 0.8726, 0.1709, 0.3184], ["O", 0.0614, 0.551, 0.8967], ["O", 0.8063, 0.7855, 0.5541], ["O", 0.7948, 0.4202, 0.6607], ["Si", 0.3807, 0.8583, 0.3605], ["O", 0.4218, 0.3276, 0.9087], ["Si", 0.2781, 0.1869, 0.378], ["Si", 0.0827, 0.8258, 0.7272], ["O", 0.402, 0.2628, 0.4204], ["Si", 0.861, 0.6734, 0.5596], ["O", 0.4269, 0.0319, 0.2621], ["Si", 0.5231, 0.3786, 0.7587], ["Si", 0.9188, 0.9763, 0.7012], ["O", 0.1154, 0.6022, 0.4695], ["O", 0.6584, 0.5322, 0.8664], ["Si", 0.7158, 0.2887, 0.3729], ["Si", 0.777, 0.8668, 0.8024], ["O", 0.3026, 0.0494, 0.8752], ["Si", 0.6596, 0.0621, 0.5646], ["O", 0.6145, 0.2659, 0.3214], ["Si", 0.1035, 0.4126, 0.5647], ["O", 0.1546, 0.5318, 0.3756], ["O", 0.4023, 0.5923, 0.7778], ["O", 0.9208, 0.3142, 0.8396], ["O", 0.0993, 0.5594, 0.5685], ["O", 0.3239, 0.5305, 0.2945], ["O", 0.2403, 0.8262, 0.5348], ["Si", 0.9094, 0.1506, 0.5058], ["Al", 0.1938, 0.4167, 0.3354], ["O", 0.9322, 0.0621, 0.5532], ["O", 0.7964, 0.119, 0.262], ["Al", 0.244, 0.5346, 0.7477], ["O", 0.0219, 0.579, 0.2775], ["Si", 0.4884, 0.2138, 0.4582], ["Si", 0.9925, 0.4814, 0.8406], ["O", 0.6484, 0.1056, 0.804], ["O", 0.4842, 0.4035, 0.6015], ["O", 0.198, 0.2812, 0.3699], ["O", 0.4972, 0.0019, 0.5576], ["O", 0.572, 0.7075, 0.2563], ["O", 0.9285, 0.0703, 0.3378], ["O", 0.6852, 0.5047, 0.7669], ["Si", 0.4857, 0.4506, 0.8657], ["Si", 0.1097, 0.6725, 0.5245], ["O", 0.3905, 0.0522, 0.476], ["Si", 0.6808, 0.2528, 0.6535], ["O", 0.2081, 0.8725, 0.6836], ["O", 0.7413, 0.0975, 0.5097], ["O", 0.5105, 0.5304, 0.5087], ["O", 0.4919, 0.6302, 0.641], ["O", 0.8363, 0.7582, 0.8128], ["O", 0.4444, 0.9661, 0.7366], ["O", 0.9835, 0.1434, 0.6962], ["O", 0.2285, 0.2163, 0.6488], ["Al", 0.8122, 0.1451, 0.8228], ["O", 0.1676, 0.8455, 0.2263], ["H", 0.7409, 0.1582, 0.2492], ["H", 0.0119, 0.6598, 0.2716], ["H", 0.6512, 0.8017, 0.2545], ["H", 0.1775, 0.9246, 0.2063], ["H", 0.3804, 0.2309, 0.8957], ["H", 0.352, 0.9981, 0.8797], ["H", 0.2452, 0.0095, 0.8444], ["H", 0.13, 0.5314, 0.9121]]}, "structure_after_r2scan": {"lattice_angstrom": [[10.97, 0.0, 0.0], [-5.485, 9.5, 0.0], [0.0, 0.0, 25.587]], "sites_fractional": [["W", 0.1461, 0.6904, 0.0681], ["S", 0.8134, 0.3569, 0.0068], ["S", 0.8124, 0.3569, 0.1297], ["W", 0.3135, 0.0239, 0.0677], ["S", 0.9793, 0.6901, 0.0066], ["S", 0.9787, 0.6892, 0.1293], ["W", 0.1462, 0.1908, 0.0689], ["S", 0.8129, 0.8568, 0.0068], ["S", 0.8128, 0.8566, 0.1296], ["W", 0.3133, 0.524, 0.0692], ["S", 0.9803, 0.1907, 0.0072], ["S", 0.979, 0.1901, 0.13], ["W", 0.4803, 0.857, 0.0676], ["S", 0.1475, 0.5231, 0.0079], ["S", 0.1459, 0.5244, 0.1302], ["W", 0.4792, 0.3569, 0.0684], ["S", 0.1462, 0.0245, 0.007], ["S", 0.1466, 0.0229, 0.1294], ["W", 0.6462, 0.69, 0.0682], ["S", 0.3117, 0.3577, 0.0081], ["S", 0.3133, 0.3571, 0.1305], ["W", 0.8133, 0.0237, 0.0683], ["S", 0.4791, 0.6891, 0.0068], ["S", 0.4807, 0.6917, 0.1295], ["W", 0.6464, 0.1903, 0.0681], ["S", 0.3129, 0.8568, 0.0063], ["S", 0.3148, 0.8576, 0.1282], ["W", 0.8125, 0.5234, 0.068], ["S", 0.4802, 0.1909, 0.0069], ["S", 0.4796, 0.19, 0.1295], ["W", 0.9793, 0.8562, 0.0681], ["S", 0.6452, 0.523, 0.0068], ["S", 0.6463, 0.5237, 0.1296], ["W", 0.9795, 0.3568, 0.0687], ["S", 0.6472, 0.0242, 0.0065], ["S", 0.6461, 0.0233, 0.1294], ["O", 0.5233, 0.2065, 0.6462], ["O", 0.0699, 0.3211, 0.6179], ["O", 0.636, 0.249, 0.4273], ["Si", 0.2376, 0.6168, 0.4285], ["O", 0.44, 0.5619, 0.8762], ["Si", 0.4551, 0.6748, 0.8307], ["O", 0.6198, 0.7903, 0.8242], ["Al", 0.0254, 0.0962, 0.3941], ["Si", 0.2948, 0.8574, 0.2604], ["O", 0.891, 0.5393, 0.8274], ["O", 0.9544, 0.115, 0.4501], ["Si", 0.3868, 0.5605, 0.5119], ["O", 0.3438, 0.1659, 0.3236], ["O", 0.2772, 0.7012, 0.7302], ["O", 0.0138, 0.3315, 0.3147], ["Si", 0.3555, 0.9862, 0.5356], ["Si", 0.5793, 0.1159, 0.7522], ["Al", 0.3707, 0.1993, 0.6211], ["Si", 0.4287, 0.6901, 0.2796], ["Al", 0.2346, 0.7289, 0.7978], ["O", 0.2579, 0.435, 0.5441], ["O", 0.4362, 0.7054, 0.5416], ["Si", 0.3459, 0.8454, 0.6946], ["Si", 0.4625, 0.1205, 0.3151], ["O", 0.3093, 0.0747, 0.5718], ["Si", 0.564, 0.4349, 0.5419], ["O", 0.1467, 0.0401, 0.3986], ["O", 0.3307, 0.7825, 0.4163], ["Al", 0.4917, 0.7577, 0.605], ["O", 0.0377, 0.936, 0.724], ["O", 0.6973, 0.172, 0.7061], ["O", 0.5208, 0.2247, 0.7578], ["O", 0.9931, 0.3092, 0.5196], ["O", 0.4615, 0.0226, 0.364], ["O", 0.8518, 0.4373, 0.3711], ["O", 0.7073, 0.5924, 0.6617], ["O", 0.2486, 0.8145, 0.3216], ["O", 0.9772, 0.6872, 0.5161], ["O", 0.4719, 0.7899, 0.3325], ["O", 0.6738, 0.9153, 0.589], ["O", 0.9374, 0.6715, 0.6145], ["O", 0.7869, 0.897, 0.7401], ["Si", 0.8487, 0.5804, 0.6651], ["O", 0.8624, 0.0156, 0.8308], ["Si", 0.1272, 0.2658, 0.6664], ["O", 0.9525, 0.6622, 0.7137], ["O", 0.3369, 0.56, 0.4517], ["O", 0.1925, 0.3935, 0.7067], ["O", 0.7728, 0.1711, 0.3614], ["Si", 0.8298, 0.9173, 0.5852], ["O", 0.4341, 0.3687, 0.8089], ["O", 0.7286, 0.5156, 0.5524], ["O", 0.4202, 0.8324, 0.644], ["O", 0.4711, 0.4063, 0.7038], ["O", 0.529, 0.2935, 0.5126], ["O", 0.1201, 0.536, 0.7953], ["O", 0.1474, 0.8191, 0.7848], ["O", 0.7343, 0.1854, 0.6045], ["Al", 0.9991, 0.4877, 0.3343], ["O", 0.3551, 0.7564, 0.241], ["Si", 0.773, 0.5839, 0.8189], ["Si", 0.5395, 0.511, 0.6543], ["O", 0.8743, 0.9077, 0.6434], ["O", 0.3658, 0.7545, 0.8413], ["Si", 0.8761, 0.1651, 0.3175], ["O", 0.0699, 0.5599, 0.8934], ["O", 0.81, 0.7809, 0.5544], ["O", 0.7991, 0.4149, 0.6599], ["Si", 0.3819, 0.8531, 0.3601], ["O", 0.4206, 0.3218, 0.9094], ["Si", 0.2805, 0.1825, 0.3784], ["Si", 0.0857, 0.8199, 0.7272], ["O", 0.4042, 0.2582, 0.421], ["Si", 0.8647, 0.6686, 0.5594], ["O", 0.4231, 0.0249, 0.2623], ["Si", 0.5257, 0.3741, 0.7589], ["Si", 0.9223, 0.9721, 0.7016], ["O", 0.1193, 0.5971, 0.469], ["O", 0.6593, 0.5252, 0.8662], ["Si", 0.7179, 0.2821, 0.3718], ["Si", 0.7783, 0.8619, 0.803], ["O", 0.3389, 0.0523, 0.8726], ["Si", 0.6616, 0.0557, 0.5643], ["O", 0.6151, 0.2603, 0.3211], ["Si", 0.1048, 0.4058, 0.5639], ["O", 0.158, 0.5272, 0.3752], ["O", 0.401, 0.5834, 0.7781], ["O", 0.9222, 0.3101, 0.8422], ["O", 0.1015, 0.5532, 0.5679], ["O", 0.3254, 0.5267, 0.2941], ["O", 0.2427, 0.8205, 0.5344], ["Si", 0.9104, 0.1446, 0.5053], ["Al", 0.1964, 0.4115, 0.3348], ["O", 0.9333, 0.057, 0.5531], ["O", 0.8038, 0.1133, 0.2607], ["Al", 0.2447, 0.5286, 0.7471], ["O", 0.0217, 0.5675, 0.2761], ["Si", 0.4918, 0.2084, 0.4577], ["Si", 0.9937, 0.4774, 0.8401], ["O", 0.6529, 0.1025, 0.8044], ["O", 0.4873, 0.3972, 0.6012], ["O", 0.1999, 0.2764, 0.37], ["O", 0.4991, 0.9954, 0.5576], ["O", 0.5684, 0.7032, 0.2532], ["O", 0.9303, 0.0635, 0.3377], ["O", 0.6865, 0.5028, 0.7663], ["Si", 0.4865, 0.4435, 0.8661], ["Si", 0.1124, 0.6667, 0.5239], ["O", 0.3941, 0.0469, 0.4758], ["Si", 0.6844, 0.2472, 0.6532], ["O", 0.2116, 0.8669, 0.6837], ["O", 0.7423, 0.0913, 0.5092], ["O", 0.5135, 0.5253, 0.5091], ["O", 0.4952, 0.624, 0.64], ["O", 0.8382, 0.7537, 0.813], ["O", 0.4489, 0.9631, 0.7365], ["O", 0.9892, 0.1395, 0.6965], ["O", 0.2314, 0.2109, 0.6477], ["Al", 0.8144, 0.1406, 0.8255], ["O", 0.1593, 0.8408, 0.2295], ["H", 0.7788, 0.1704, 0.24], ["H", 0.0099, 0.6456, 0.267], ["H", 0.6452, 0.7962, 0.2461], ["H", 0.1654, 0.9201, 0.2109], ["H", 0.3926, 0.2266, 0.8975], ["H", 0.3848, 0.9973, 0.8761], ["H", 0.2677, 0.0061, 0.8461], ["H", 0.1343, 0.5394, 0.9117]]}, "definitions": "The barrier for holes is the channel's valence edge less the insulator's, and that for electrons is the insulator's conduction edge less the channel's. By our own rule, the glass's valence edge passes over one filled level for every 20 anions, which in oxides usually puts it 0.2 to 0.7 eV under the highest, and with nitrogen can put it further. Its conduction edge passes over up to as many empty levels that are spread over fewer than ten atoms.", "run_times": ["r²SCAN and HSE06 on the channel in our DFT code, 2 runs (3 to 12 atoms): 22 to 28 s each on 16 vCPUs (AMD EPYC, Intel Xeon).", "melt, quench and vibrations of the glass with PET-MAD, 6 runs (116 atoms): 2,184 to 2,346 s each on 4 vCPUs (AMD EPYC).", "r²SCAN relaxation of the glass in our DFT code, 6 runs (116 atoms): 107 to 225 s each on 16 vCPUs (AMD EPYC, Intel Xeon).", "levels of the glass in our DFT code, once with HSE06 and twice with dielectric-dependent PBE0, 6 runs (116 atoms): 189 to 423 s each on 16 vCPUs (AMD EPYC).", "melt and quench of the film with PET-MAD, 16 runs (128 atoms): 1,757 to 4,243 s each on 4 vCPUs (AMD EPYC).", "relaxation of the sheet on the film with PET-MAD and D3, 16 runs (164 atoms): 246 to 964 s each on 4 vCPUs (AMD EPYC, Intel Xeon).", "r²SCAN+rVV10 relaxation of the stack in our DFT code, 16 runs (164 atoms): 51 to 255 s each on 16 vCPUs (AMD EPYC, Intel Xeon)."]}